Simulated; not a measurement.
{"formula": "LiGdP4O12", "space_group": "C2/c", "property": "dielectric response", "method": {"name": "r²SCAN finite displacements for the vibrations and the Born charges, by forces and Berry phases, and HSE06 perturbation theory for the electronic permittivity, at 0 K, in its magnetic order", "program": "dft", "known_error": "In our tests of this method on magnetic insulators in which HSE06 gave a value, most of them with a U, the electronic permittivity was typically 5% from the measured one (12 crystals, whose mean errors reached 10%), and the static one typically 7% (15, many measured at room temperature, whose mean errors reached 21%)."}, "notes": ["Perturbation theory here doesn't take r²SCAN with spin, so the electronic permittivity is HSE06's, on the same structure.", "The indices and the reflectance, at normal incidence, hold well below the gap and above the vibrations, and the polarisability is by Clausius and Mossotti's relation. A single permittivity is a mean over directions, and the single index and the reflectance follow from the mean electronic permittivity. The principal indices are listed lowest first, and the birefringence is their spread.", "Tensors have x along a and y in the plane of a and b, and a Born tensor is that of the atom at its site's listed position, with a row for each direction of the field. An element's sites are numbered in the structure's order.", "The listed frequencies are harmonic, at Γ and transverse, with each degenerate set given once. Stability away from Γ wasn't calculated.", "The remaining notes are on the crystal's structure and ground state.", "The gap in r²SCAN is typically 20 to 30% too narrow, by our tests.", "r²SCAN can choose the wrong magnetic order, or give one to a crystal that really has none."], "caution": "The crystal's structure or ground state is in some doubt; see the notes after the results.", "values": {"static_permittivity": 6.23, "electronic_permittivity": 2.56, "ionic_permittivity": 3.66, "refractive_index": 1.6, "principal_refractive_indices": [1.592, 1.6, 1.608], "birefringence": 0.016, "reflectance_below_the_gap": 0.053, "electronic_polarisability_Å3_per_formula_unit": 18.3, "static_permittivity_tensor": [[6.31, 0, 0.23], [0, 6.44, 0], [0.23, 0, 5.93]], "electronic_permittivity_tensor": [[2.57, 0, 0.02], [0, 2.56, 0], [0.02, 0, 2.55]], "born_charges_e": [{"site": "Li", "mean": 1.09, "tensor": [[1.13, 0, -0.09], [0, 1.09, 0], [-0.12, 0, 1.06]]}, {"site": "Gd", "mean": 4.1, "tensor": [[3.99, 0, -0.42], [0, 3.9, 0], [-0.25, 0, 4.43]]}, {"site": "P1", "mean": 3.64, "tensor": [[3.78, -0.31, 0.09], [0.37, 3.76, -0.12], [0.75, 0.31, 3.37]]}, {"site": "P2", "mean": 3.7, "tensor": [[3.71, 0.08, 0.69], [-0.24, 3.84, 0.28], [-0.12, 0.23, 3.54]]}, {"site": "O1", "mean": -1.57, "tensor": [[-1.09, 0, -0.11], [-0.04, -1.44, -0.31], [-0.13, -0.44, -2.19]]}, {"site": "O2", "mean": -1.64, "tensor": [[-2.19, 0.5, 0.19], [0.63, -1.7, -0.14], [0.27, -0.12, -1.04]]}, {"site": "O3", "mean": -1.62, "tensor": [[-2.03, 0.67, 0.34], [0.58, -1.7, -0.36], [0.18, -0.3, -1.12]]}, {"site": "O4", "mean": -1.58, "tensor": [[-1.1, -0.06, 0.02], [-0.04, -1.12, -0.12], [0.19, -0.09, -2.54]]}, {"site": "O5", "mean": -1.73, "tensor": [[-1.01, 0.14, 0.06], [0.27, -3.03, -0.44], [0.05, -0.29, -1.14]]}, {"site": "O6", "mean": -1.79, "tensor": [[-2.63, -0.37, -1.01], [-0.61, -1.11, -0.44], [-1.01, -0.35, -1.64]]}], "infrared_active_frequencies_cm-1": [97, 126, 133, 148, 149, 160, 163, 171, 173, 195, 200, 221, 275, 282, 305, 322, 335, 335, 343, 357, 385, 388, 394, 427, 432, 452, 464, 472, 497, 507, 511, 539, 572, 592, 596, 679, 726, 750, 807, 917, 1002, 1032, 1067, 1076, 1104, 1118, 1157, 1218, 1238, 1242, 1319], "permittivity_that_each_adds": [0.06, 0.26, 0.19, 0.23, 0.08, 0.49, 0.08, 0.19, 0.0, 0.01, 0.01, 0.0, 0.14, 0.0, 0.12, 0.0, 0.02, 0.09, 0.11, 0.0, 0.01, 0.04, 0.12, 0.08, 0.05, 0.05, 0.02, 0.01, 0.14, 0.01, 0.35, 0.04, 0.04, 0.0, 0.0, 0.0, 0.02, 0.02, 0.01, 0.14, 0.03, 0.2, 0.01, 0.03, 0.01, 0.02, 0.0, 0.01, 0.12, 0.03, 0.0], "other_optical_frequencies_cm-1": [69, 77, 90, 110, 116, 122, 122, 131, 149, 163, 178, 186, 197, 210, 221, 261, 280, 308, 314, 318, 335, 357, 382, 390, 398, 400, 414, 434, 447, 452, 474, 505, 523, 525, 563, 575, 591, 596, 693, 720, 767, 796, 917, 1007, 1044, 1068, 1081, 1099, 1125, 1175, 1215, 1224, 1241, 1253], "highest_polar_longitudinal_frequency_cm-1": 1338}, "structure": {"cell": {"a": 16.359, "b": 7.04, "c": 9.668, "beta": 126.28}, "sites": [["Li", "4e", 0, 0.2048, 0.25], ["Gd", "4e", 0, 0.7018, 0.25], ["P", "8f", 0.1377, 0.0549, 0.614], ["P", "8f", 0.1471, 0.3464, 0.1973], ["O", "8f", 0.0649, 0.0049, 0.4277], ["O", "8f", 0.0716, 0.41, 0.2269], ["O", "8f", 0.1136, 0.2187, 0.6815], ["O", "8f", 0.1289, 0.3846, 0.03], ["O", "8f", 0.1579, 0.1219, 0.233], ["O", "8f", 0.2445, 0.082, 0.6456]], "relaxed_in": "r²SCAN", "starting_structure": "a calculated one from the Materials Project"}, "ground_state": {"method": "r²SCAN", "program": "dft", "energy_above_hull_meV_per_atom": 0, "magnetic_order": "ferromagnetic", "kind_of_order_is_decided_in_this_method": false}, "notes_on_the_results": {"notes": ["Of the 3.66 that the ions add to the mean permittivity, 0.49 comes from the vibration at 160 cm⁻¹ (kinetic energy 42% Gd, 36% O and 20% P) and 0.35 from that at 511 cm⁻¹ (55% O, 24% P and 21% Li). The lowest vibration that adds 0.1 or more is at 126 cm⁻¹ (50% O, 32% Gd and 19% P), and adds 0.26. The polar vibrations' mean frequency, weighted by what each adds and taken over inverse squares, is 213 cm⁻¹. That leaves out those under 126 cm⁻¹, which together add only 0.06.", "The lowest optical vibration's kinetic energy is 60% Gd, 27% O and 13% P, and the highest one's 56% O and 44% P.", "The structure's symmetry forbids piezoelectricity.", "For comparison, the crystal was relaxed again and calculated wholly in PBEsol. Its volume there is 0.2% larger. Its gap on the k-mesh is then 3.81 eV. That gives a mean electronic permittivity of 2.81 and a static one of 6.81, with the lowest vibration at 67 cm⁻¹. That relaxation, and any run in PBEsol with phonons or Berry phases, count in this record's times, but not in its values.", "The remaining notes are on the crystal's structure and ground state.", "The magnetic order is undecided, since the lowest states are too close to rank with confidence."]}, "run_times": {"this_property": ["r²SCAN finite-difference Γ-point phonons with their ground state (36 atoms, 24 k-points, spin-polarised): 12 min on 16 vCPUs (AMD EPYC).", "r²SCAN single point with Berry-phase polarisation, 55 runs (36 atoms, 4×4×4 k-mesh, spin-polarised): 21 to 60 s each on 16 vCPUs (AMD EPYC), summing to 46 min.", "HSE06 single point (36 atoms, 8 k-points, spin-polarised): 33 s on 16 vCPUs (AMD EPYC).", "HSE06 DFPT permittivity and Born charges with their ground state (36 atoms, 8 k-points, further k-points of its own for the field's response, spin-polarised): 3.9 min on 32 vCPUs (AMD EPYC).", "PBEsol single point (36 atoms, 24 k-points, spin-polarised): 22 s on 4 vCPUs (AMD EPYC).", "PBEsol single point (36 atoms, 96 k-points, spin-polarised): 22 s on 16 vCPUs (AMD EPYC).", "PBEsol relaxation (36 atoms, 24 k-points, spin-polarised, 7 steps): 16 s on 16 vCPUs (AMD EPYC).", "PBEsol single point with band energies, 2 runs (36 atoms, 96 k-points, spin-polarised): 35 s (bands at 21 k-points) and 67 s (bands at 78 k-points) on 16 vCPUs (AMD EPYC).", "PBEsol DFPT Γ-point phonons, permittivity and Born charges with their ground state (36 atoms, 24 k-points, further k-points of its own for the field's response, spin-polarised): 2.8 min on 16 vCPUs (AMD EPYC).", "Together these used 19 vCPU-hours."]}}